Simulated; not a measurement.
{"formula": "NiAu2ScO6", "space_group": "C2/c", "property": "Bader charges", "method": {"name": "r²SCAN+U (U = 2.4 eV on Ni), with Bader's analysis of the density", "program": "our DFT code", "known_error": "In our tests on over 100 crystals, our DFT code's and VASP's mean charges of an element differed by 0.01 e in the median, and by about 0.3 e at most, in perchlorates, where our DFT code's match a calculation with all the electrons."}, "notes": ["Sites are numbered by element in the order of the structure's list, and are given only where an element's atoms differ by 0.05 e or more.", "A Bader charge is not an oxidation state: in a salt it's usually smaller, and in an alloy it also counts how the atoms share the space.", "Our own script averages the atoms' charges, and gives any maximum of the density on a bond between two like atoms of a non-metal or metalloid to those atoms.", "Electrons between the atoms, as in an electride, count as an atom's unless the density has a maximum there.", "The values leave out spin–orbit coupling.", "The remaining notes are on the crystal's structure and ground state.", "r²SCAN+U can choose the wrong magnetic order, or give one to a crystal that really has none."], "caution": "The crystal's structure or ground state is in some doubt; see the notes after the results.", "values": {"mean_charges_e": {"Ni": 1.38, "Au": 1.26, "Sc": 2.13, "O": -1.0}, "charges_of_unlike_sites_e": {"O1": -1.06, "O2": -1.13, "O3": -0.82}, "mean_basin_volumes_Å3": {"Ni": 10.3, "Au": 16.1, "Sc": 8.6, "O": 12.2}}, "structure": {"cell": {"a": 12.358, "b": 7.378, "c": 5.764, "beta": 108.94}, "sites": [["Ni", "4e", 0, 0.2082, 0.25], ["Au", "8f", 0.2457, 0.1405, 0.7379], ["Sc", "4e", 0, 0.6268, 0.25], ["O", "8f", 0.0807, 0.1924, 0.5984], ["O", "8f", 0.0878, 0.4105, 0.1395], ["O", "8f", 0.1884, 0.111, 0.2136]], "relaxed_in": "r²SCAN+U (U = 2.4 eV on Ni)", "starting_structure": "a calculated one from the Alexandria database"}, "ground_state": {"method": "r²SCAN+U", "program": "our DFT code", "energy_above_hull_meV_per_atom": 161, "magnetic_order": "ferromagnetic"}, "notes_on_the_results": {"notes": ["The remaining notes are on the crystal's structure and ground state.", "The crystal comes out as a metal with its U, which suits insulators: a U favours moments, and an order of charges or orbitals that would open a gap can be missed."]}, "run_times": {"this_property": ["Our DFT code, r²SCAN+U single point with Bader charges (20 atoms, 480 k-points, spin-polarised): 1.7 min on 16 vCPUs (AMD EPYC)."]}}